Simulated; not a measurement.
{"formula": "TiNbCAs", "space_group": "P6_3mc", "property": "optical response and colour of a metal", "method": {"name": "r²SCAN", "program": "dft", "known_error": "In our tests on 21 metals, its reflectance near 633 nm missed the measured one by 4 percentage points in the median, but by 19 to 28 in copper, TiN and AuAl₂, and in an earlier test by 38 in VN."}, "notes": ["The spectrum is that of independent particles, without local fields or spin–orbit coupling. The free electrons' damping isn't calculated, but taken as 0.1 eV. The transitions between bands are smeared by 0.1 eV, and their lifetimes, which would smooth peaks and dips, are left out.", "A reflectance is a flat surface's at normal incidence, and the colour is that of its mirror reflection in daylight. They and ε are means over polarisations. The film is free-standing and has that mean ε, and the sunlight is AM1.5G. The sphere is far smaller than the wavelength, and a value for a range is a mean over photon energy.", "The lowest plasmon is taken as the first energy at which ε₁ rises through zero with an ε₂ under 2, or under 5 if that zero is sharp. The strongest peak of energy loss can lie far higher. Over 8 eV ε₁ often grazes zero, so the plasmon can be many eV wide, and another zero could have counted. Its energy hasn't been tested against measurement."], "structure": {"cell": {"a": 3.276, "c": 11.858}, "sites": [["Ti", "2b", "1/3", "2/3", 0], ["Nb", "2b", "1/3", "2/3", 0.3081], ["C", "2a", 0, 0, 0.4086], ["As", "2b", "1/3", "2/3", 0.6525]], "relaxed_in": "r²SCAN", "starting_structure": "a calculated one from the Open Quantum Materials Database"}, "values": {"unscreened_plasma_energy_of_free_electrons_eV": 2.66, "polarisation_of_plasmon_and_onset": "none, as they are those of the mean ε", "lowest_plasmon_eV": 21.29, "interband_onset_eV": null, "reflectance_percent": {"450 nm": 48, "550 nm": 47, "633 nm": 50, "650 nm": 51}, "permittivity_at_633_nm": {"ε1": 2.5, "ε2": 19}, "interband_ε2": {"0.5 eV": 63, "0.75 eV": 49, "1 eV": 40, "1.25 eV": 32, "1.5 eV": 27, "2 eV": 18, "3 eV": 14, "5 eV": 10}, "colour_CIELAB": {"L*": 75, "a*": 1, "b*": 0, "C*": 1}, "sunlight_absorbed_by_an_opaque_piece_percent": 45, "daylight_through_a_10_nm_film_percent": 25, "width_of_hyperbolic_range_eV": 0.0, "absorption_of_a_small_sphere_in_water_um2_per_um3": {"400 to 700 nm": 13, "700 to 1350 nm": 4.9}, "mean_interband_ε2_from_800_to_2500_nm": 40}, "ground_state": {"method": "r²SCAN", "program": "dft", "energy_above_hull_meV_per_atom": 0, "magnetic_order": "none"}, "notes_on_the_results": {"notes": ["The free electrons' plasma energy is 2.66 eV (2.6 across c and 2.7 along c). The mean ε₁ first rises through zero at 0.38 eV, but with an ε₂ of 88 that is too damped to count as a plasmon. The lowest zero that is sharp, or has little loss, is the plasmon at 21.29 eV.", "The mean ε₂ of the transitions between bands is already over 1 at 0.3 eV, the lowest energy that is looked at, so no onset is given. A clear window, in which it stays under 1 just above the plasmon, is looked for only where the plasmon lies under 5 eV.", "At 633 nm, by axis, ε is 4.4 + 17i across c and −1.1 + 23i along c. Depending on the polarisation, it reflects 47% across c and 57% along c, a contrast of 10 points.", "The absorption of a small sphere of it in water has no strong, clear peak between 0.5 and 5 eV, but rises to 46 μm² per μm³ by 5 eV. The sphere's plasmon needs ε₁ near −3.5 and a small ε₂.", "From 3.86 eV to 5.53 eV, ε₁ is negative for one polarisation and positive for another, and that is the widest of several such stretches. But to count as hyperbolic it has to be larger in size than ε₂ in both, and no such range is 0.05 eV wide. Within that stretch it comes nearest at 4.76 eV, where ε is −1.3 + 11i across c and 1.3 + 11i along c."]}, "run_times": {"this_property": ["r²SCAN single point with independent-particle optics (8 atoms, 676 k-points, 55 empty bands): 31 min on 4 vCPUs (AMD EPYC)."]}}